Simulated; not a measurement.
{"formula": "AgGa5Sn", "space_group": "P4/mmm", "property": "Mössbauer parameters", "of": {"nucleus": "119Sn"}, "method": {"name": "r²SCAN", "program": "dft", "known_error": "In our tests its isomer shifts missed 27 measured ones by 0.12 mm/s on average, and its splittings were typically a quarter off, and too large for tin(II)."}, "notes": ["The parameters are for atoms at rest. Velocities are for the γ ray of 23.87 keV. The splitting has the sign of eQVzz, for the excited level's tabulated quadrupole moment Q of −132 mb (Stone, IAEA, INDC(NDS)-0833, 2021).", "The isomer shift is against CaSnO₃ or SnO₂, from the density at the nucleus by a straight line that is fitted to the measured shifts of 27 sites. How well it ranks similar crystals hasn't been tested.", "Spin–orbit coupling is left out, which can move the gradients at and beside Sn. In our tests it moved some heavy elements' by next to nothing, and Bi's in Bi₂Se₃ by over half.", "The remaining notes are on the crystal's structure and ground state.", "r²SCAN puts grey tin, the reference for Sn, about 0.1 eV per atom too far below white tin, the metal (against the real difference in Mehl et al., arXiv:2010.07168). So a metal's formation energy can be about 0.1 eV too high for each Sn atom, as our fit to measured intermetallics also finds, with a wide scatter. That changes its energy above the hull only where elemental Sn is a competing phase."], "structure": {"cell": {"a": 4.114, "c": 8.257}, "sites": [["Ag", "1a", 0, 0, 0], ["Ga", "1c", 0.5, 0.5, 0], ["Ga", "4i", 0, 0.5, 0.2442], ["Sn", "1d", 0.5, 0.5, 0.5]], "relaxed_in": "r²SCAN", "starting_structure": "a calculated one from the Alexandria database"}, "values": {"sites": {"Sn": {"isomer_shift_mm_per_s": 2.58, "quadrupole_splitting_mm_per_s": 0.07, "Vzz_1e21_V_per_m2": -0.87, "asymmetry": 0, "Vzz_axis": "along c"}}}, "ground_state": {"method": "r²SCAN", "program": "dft", "energy_above_hull_meV_per_atom": 147, "magnetic_order": "none"}, "notes_on_the_results": {"notes": ["At Sn, a coarser mesh of k-points changes the quadrupole splitting by 0.01 mm/s.", "By Löwdin's projections, Sn's valence shell holds 1.41 s and 2.26 p electrons, of which the p orbital along the axis of Vzz holds 0.74 electrons, and the two across it 0.76 each on average. These counts move charge from anions to cations, so they compare only between sites with like neighbours, and to about 0.03 electron. In our tests an imbalance of under 0.2 electron followed the gradient poorly. In a few test crystals an s electron was worth about +3.6 mm/s of shift, and a p electron −0.4."]}, "run_times": {"this_property": ["r²SCAN single point with electric field gradients (7 atoms, 2,744 k-points): 14 s on 16 vCPUs (Intel Xeon).", "r²SCAN single point with electric field gradients (7 atoms, 1,280 k-points): 12 s on 4 vCPUs (AMD EPYC).", "r²SCAN single point (7 atoms, 600 k-points): 17 s on 4 vCPUs (AMD EPYC).", "Together these used 5.7 vCPU-minutes."]}}